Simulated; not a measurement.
{"title": "Selective deposition: a molecule's loss from a full layer of Si(nBu)(OH)₃ [butyltrihydroxysilane] on amorphous Si₃N₄ with 4.3 NH₂ and 4.3 NH per nm², by H₂O [water]", "notation": "A star marks what is bound to the surface. Where an atom or a bond is called the face's, it may be the layer's.", "scope": "Only a few sorts of loss were searched, and “the by-product” is whatever leaves the layer. No other isomer of what leaves was searched.", "series": [{"series": "Selective deposition: a molecule's loss from a layer of Si(nBu)(OH)₃ [butyltrihydroxysilane] on each surface, by H₂O [water]", "what_changes": "the surface"}, {"series": "Selective deposition: a molecule's loss from a layer of each inhibitor on amorphous Si₃N₄ with 4.3 NH₂ and 4.3 NH per nm², by H₂O [water]", "what_changes": "the inhibitor"}, {"series": "Selective deposition: a molecule's loss from a layer of Si(nBu)(OH)₃ [butyltrihydroxysilane] on amorphous Si₃N₄ with 4.3 NH₂ and 4.3 NH per nm², by each co-reactant", "what_changes": "the co-reactant"}], "method": {"slab": "The slab was cut from a glass that learned NEP potentials quenched from the melt, and that r²SCAN+rVV10 relaxed to zero stress. Its lower part is held, and the cut bonds there are capped with H. The learned PET-MAD-S 1.6 annealed both the glass and the slab's top, and r²SCAN+rVV10 then chose among several forms. It carries a layer of SiC₄H₁₁O₃ from Si(nBu)(OH)₃, held by O–Si bonds, in place of some of the face's NH₂ (Si(nBu)(OH)₃ + NH₂* → SiC₄H₁₁O₃* + NH₃), with 4 in the cell, or 3.4 per nm². Learned potentials proposed that packing, and it's full by our own criterion. For each sort of loss up to three molecules were tried, from the half that the potential finds better held (or the nearest pairs, for a disulfide), and the easiest is given. A weaker one may go sooner, and the last ones later. For this record DFT relaxed all but the 39 held atoms of the slab's 169 (Si₃₅C₁₆H₆₄N₄₂O₁₂), in a periodic cell of 10.73 by 10.87 Å at 87° (1.16 nm²) that is 30 Å high.", "dft": "Plane-wave PAW DFT, with a cutoff of 540 eV (around which the plane waves fade out), the Γ point alone, Gaussian smearing of 0.01 eV and a dipole correction. Each gas is one molecule in a box, at the same cutoff. Structures were converged on r²SCAN+rVV10's own forces, to 0.03 eV/Å unless a doubt says otherwise, by our optimiser, in which a learned potential only chooses the next point. Each energy is then a single point with a search for lower electronic states, magnetic ones included. The values in HSE06-D3(BJ), optB88-vdW, rev-vdW-DF2 and ωB97M-V are such single points on r²SCAN+rVV10's structures, and not those methods' own minima or saddles.", "search_for_poses": "The bound state is the lowest unreacted one that the searches for reactions met, so only places near the reacting sites were tried.", "search_for_reactions": "The sorts of reaction were chosen by rule, from the molecule's groups and the face's sites. Each was searched with the potential PET-MAD (PET-MAD-S 1.6, learned from r²SCAN without spin), with D3(BJ) added, from many docked starts at a few sites of each kind, by climbing from half-made bonds and by driving them. DFT followed the likeliest paths of the likeliest sorts, going by their tops and by how firmly their products are held. A product is its own path's, and a lower one may lie at another site. A saddle has a negative curvature in DFT, and was followed down on both sides. No barrier was searched for between the gas, the bound state and a path's own start. A lower path, or another reaction altogether, may exist.", "warnings": "The optimiser's points go through the program's interface for dynamics, which can warn of a trajectory's energy whenever the search jumps to an unrelated structure. A real change of electronic state at a given structure shows against its single point, and is then listed as a doubt.", "states": "All of these are r²SCAN+rVV10's, unless a key names another method. An atom's number is its place in the cell, and a bonded neighbour is any atom within about 1.3 times the sum of the covalent radii, which at a saddle can be a mere contact. Energies count from the surface before the step, with any arriving gas far away. An imaginary wavenumber is from DFT's curvature along a direction that the optimiser's model gave, so its size is a lower limit. A slab's gap and edges are those of the whole thin slab at its k-points, surface states and underside included, so they aren't the material's own. Where a molecule has no bound empty level, its LUMO is a state of its box. The dipole is the whole cell's, and is positive where its positive end is on top. Lists of vibrations hold the other atoms still, and so can give a smaller imaginary one. Positions are those of the molecule and the atoms that hold it, with the vacuum along +z."}, "known_errors": ["This method's transition states missed our check against measurements: r²SCAN+rVV10 put 18 of 19, mostly of small molecules on silicon and metals, lower against the gas than experiments do, and was off by 0.38 eV on average (76% of their mean size, or 3.7 decades in a rate at 250 °C), and rev-vdW-DF2 by 0.30 eV (59%). A second check judged r²SCAN+rVV10's mean errors by pass marks that we fixed beforehand. Its measurements are mostly of small molecules, and its desorptions mostly of weakly bound ones, near 200 K. The 55 free-energy barriers to desorption from metals were 22% off, mostly too high, which passes, but is no better than guessing one value for all (rev-vdW-DF2 was 30% off, mostly too low, and misses). Without Au and Ag r²SCAN+rVV10's error is 32%, which would miss. The 31 on bare oxides and graphite were 18% off, which passes (rev-vdW-DF2 was 29% off, and misses). The 20 prefactors of desorption were 1.5 decades off, mostly too high, which only just passes, but is no better than guessing one value for all. The 16 free-energy barriers to a first reaction on metals were 26% off, mostly too low, which misses (rev-vdW-DF2 was 26% off, mostly too low, and misses). The 14 free-energy barriers to a layer's decomposition on metals were 51% off, mostly too high, which misses, and is no better than guessing one value for all (rev-vdW-DF2 was 50% off, and misses). The worst was four times too high, in a perfect layer that left its fragments no free site, and 3 more layers gave no value. The 10 chances that a precursor reacts at a collision were 4.2 decades off, too high in 8, which misses, and is no better than guessing one value for all (rev-vdW-DF2 was 4.0 decades off, too high in 8, and misses). About half of those references are our estimates from the dose that saturates a face, whereas the calculation is for its best site. The 12 chances that H₂ or CH₄ reacts at a collision with a metal were 1.6 decades off, too high in 12, which passes (rev-vdW-DF2 was 1.0 decades off, too high in 10, and passes). The 43 full layers' densities were 27% off, which misses. On metals the outcome was right for 42 of 43 molecules that react on heating, and 18 of 27 that leave whole, which misses. Another 5 of its slowest cases hadn't ended. No rate was checked for a precursor of Mo, Ru or Hf, on a native oxide, or for any precursor on a layer.", "Outside the rates, energies are electronic ones, extrapolated to no smearing, with no zero-point, thermal or entropy terms and no spin–orbit coupling. They hold for this slab and coverage, and the slab's size wasn't varied for this case.", "The layer is one small, perfect patch, and its neighbours' rearranging adds noise to every energy. A molecule beside a gap, a step or an earlier loss may go much sooner. One that has made further bonds to the face or to its neighbours, which this layer leaves out, may go much later.", "These are calculated steps on ideal slabs, and no forecast of whether or where a film grows, even where the methods agree. A rule that we built on such steps called 22 of 50 published cases of selective deposition rightly (44%), where always saying “no selectivity” gets 25.", "The Si₃N₄ slab isn't in its lowest form. The values here count from the slab as it was prepared, unless they say otherwise."], "doubts": ["This is one patch of 1.2 nm² of one glass, whose sites differ from each other and from other patches'. Its top has tetrahedra that share an edge, which may be unusually reactive."], "binding": {"value": {"quantity": "adsorption energy, which is negative where it binds. With its sign turned it's the barrier to desorption, if none lies in the way of adsorption", "eV": {"r²SCAN+rVV10": -0.54, "HSE06-D3(BJ)": -0.47, "optB88-vdW": -0.55, "rev-vdW-DF2": -0.49, "ωB97M-V": -0.46}, "agreement": "The slab's 5 methods with dispersion agree on the sign, and span 0.09 eV, or 17% of r²SCAN+rVV10's value."}, "held_by": "1 hydrogen bond between its O and the face's H and 1 hydrogen bond between its H and the face's N", "shortest_distances_Å": {"its O to the face's H": 1.67, "its H to the face's N": 1.76}, "its_most_stretched_bond": "O–H, by 4%", "states": {"the surface alone": {"bonded_neighbours_Å": {"N91": "H92 1.01, H93 1.02, Si61 1.72", "H150": "O149 0.96"}, "bader_charges_e": {"N91": -1.57, "H150": 0.6}, "gap_eV": {"r²SCAN+rVV10": 4.15, "HSE06-D3(BJ)": 5.08}, "band_edges_from_the_vacuum_eV": {"r²SCAN+rVV10": {"highest_filled": -5.69, "lowest_empty": -1.54}, "HSE06-D3(BJ)": {"highest_filled": -6.34, "lowest_empty": -1.26}}, "dipole_e_Å": -0.27}, "the free molecule": {"bonded_neighbours_Å": {"O170": "H171 0.96, H172 0.96", "H171": "O170 0.96"}, "bader_charges_e": {"O170": -1.13, "H171": 0.57}, "homo_lumo_gap_eV": {"r²SCAN+rVV10": 7.22, "HSE06-D3(BJ)": 7.97}}, "the bound molecule": {"bonded_neighbours_Å": {"N91": "H92 1.02, H93 1.02, Si61 1.73", "H150": "O149 0.99", "O170": "H172 0.96, H171 0.99", "H171": "O170 0.99"}, "bader_charges_e": {"N91": -1.58, "H150": 0.66, "O170": -1.22, "H171": 0.62, "sum over the atoms from the gas": -0.02}, "gap_eV": {"r²SCAN+rVV10": 4.13, "HSE06-D3(BJ)": 5.07}, "dipole_e_Å": -0.37}}, "vibrations": {"method": "r²SCAN+rVV10, harmonic, with imaginary wavenumbers written as negative", "moving_atoms": "H5NO", "zero_point_energy_less_the_reactants_eV": 0.11, "wavenumbers_per_cm": [3818, 3528, 3455, 3192, 3073, 1654, 1573, 1085, 983, 943, 817, 745, 674, 512, 362, 305, 291, 234, 213, 157, 109]}, "positions_Å": "Si61 9.42 2.76 12.29; N91 9.00 3.05 13.95; H92 8.02 3.30 14.04; H93 9.14 2.22 14.52; O149 8.93 7.31 15.92; H150 9.00 6.32 15.95; O170 9.46 4.72 16.05; H171 9.49 4.16 15.23; H172 10.37 4.74 16.37"}, "reactions": [{"sort": "the group's replacement by the co-reactant", "equation": "C₄H₁₁O₃Si* + H₂O → Si(nBu)(OH)₃ + OH*", "reacting_bonds": {"where_the_path's_search_began": "at a Si atom bonded to three N and one O, with its proton passed on by an NH₂ bonded to one Si, for the second molecule that was tried", "bonds_to_form": ["H93–O129", "H171–N91", "O170–Si71"], "bonds_to_break": ["O170–H171", "O129–Si71", "N91–H93"]}, "outcome": "Two saddles were found on the path.", "values": [{"quantity": "barrier, from the bound molecule to the highest saddle", "eV": {"r²SCAN+rVV10": 1.7, "HSE06-D3(BJ)": 1.83, "optB88-vdW": 1.71, "rev-vdW-DF2": 1.68, "ωB97M-V": 1.69}, "agreement": "The slab's 5 methods with dispersion span 0.15 eV, or 9% of r²SCAN+rVV10's value."}, {"quantity": "energy of the highest saddle, from the reactants apart", "eV": {"r²SCAN+rVV10": 1.17, "HSE06-D3(BJ)": 1.36, "optB88-vdW": 1.16, "rev-vdW-DF2": 1.2, "ωB97M-V": 1.24}, "agreement": "The slab's 5 methods with dispersion agree on the sign, and span 0.20 eV, or 17% of r²SCAN+rVV10's value."}, {"quantity": "reaction energy with all the products on the surface, from the reactants apart", "eV": {"r²SCAN+rVV10": 0.03, "HSE06-D3(BJ)": 0.2, "optB88-vdW": 0.09, "rev-vdW-DF2": 0.17, "ωB97M-V": 0.04}, "agreement": "The slab's 5 methods with dispersion agree on the sign, and span 0.17 eV."}, {"quantity": "reaction energy with the by-product in the gas, from the reactants apart", "eV": {"r²SCAN+rVV10": 1.29, "HSE06-D3(BJ)": 1.43, "optB88-vdW": 1.51, "rev-vdW-DF2": 1.24, "ωB97M-V": 1.34}, "agreement": "The slab's 5 methods with dispersion agree on the sign, and span 0.27 eV, or 21% of r²SCAN+rVV10's value."}, {"quantity": "desorption energy of the by-product, which includes the surface's relaxation afterwards, with no barrier searched for", "eV": {"r²SCAN+rVV10": 1.26, "HSE06-D3(BJ)": 1.23, "optB88-vdW": 1.43, "rev-vdW-DF2": 1.07, "ωB97M-V": 1.3}, "agreement": "The slab's 5 methods with dispersion agree on the sign, and span 0.36 eV, or 29% of r²SCAN+rVV10's value."}], "states": [{"state": "the path's start", "is": "a minimum", "energy_eV": -0.54, "lengths_Å": {"H93–O129": 2.43, "H171–N91": 1.76, "O170–Si71": 5.02, "O170–H171": 0.99, "O129–Si71": 1.62, "N91–H93": 1.02}, "bonded_neighbours_Å": {"Si71": "O129 1.62, N66 1.73, N58 1.80, N70 1.80", "N91": "H92 1.02, H93 1.02, Si61 1.73", "H93": "N91 1.02", "O129": "Si71 1.62, Si113 1.66", "O170": "H172 0.96, H171 0.99", "H171": "O170 0.99"}, "bader_charges_e": {"Si71": 3.21, "N91": -1.58, "H93": 0.41, "O129": -1.69, "O170": -1.22, "H171": 0.62, "sum over the atoms from the gas": -0.02}, "gap_eV": {"r²SCAN+rVV10": 4.13, "HSE06-D3(BJ)": 5.07}, "dipole_e_Å": -0.37}, {"state": "saddle 1", "is": "a saddle", "energy_eV": 1.17, "lengths_Å": {"H93–O129": 2.52, "H171–N91": 1.96, "O170–Si71": 2.41, "O170–H171": 0.98, "O129–Si71": 1.66, "N91–H93": 1.02}, "angles_deg": {"Si71–O129–H93": 102, "N91–H93–O129": 107, "O170–H171–N91": 147, "H93–N91–H171": 93, "H171–O170–Si71": 96, "O129–Si71–O170": 68}, "imaginary_wavenumber_per_cm": 112, "bonded_neighbours_Å": {"Si71": "O129 1.66, N66 1.82, N70 1.82, N58 1.82", "N91": "H92 1.01, H93 1.02, Si61 1.74", "H93": "N91 1.02", "O129": "Si113 1.64, Si71 1.66", "O170": "H172 0.97, H171 0.98", "H171": "O170 0.98"}, "bader_charges_e": {"Si71": 3.18, "N91": -1.55, "H93": 0.41, "O129": -1.67, "O170": -1.26, "H171": 0.61}, "gap_eV": {"r²SCAN+rVV10": 4.09, "HSE06-D3(BJ)": 5.03}, "dipole_e_Å": -0.17}, {"state": "intermediate 1", "is": "a minimum", "energy_eV": 0.51, "lengths_Å": {"H93–O129": 2.71, "H171–N91": 1.04, "O170–Si71": 1.69, "O170–H171": 1.83, "O129–Si71": 1.74, "N91–H93": 1.03}}, {"state": "saddle 2", "is": "a saddle", "energy_eV": 0.95, "lengths_Å": {"H93–O129": 1.23, "H171–N91": 1.02, "O170–Si71": 1.67, "O170–H171": 2.4, "O129–Si71": 1.94, "N91–H93": 1.33}, "angles_deg": {"Si71–O129–H93": 93, "N91–H93–O129": 165, "O170–H171–N91": 107, "H93–N91–H171": 103, "H171–O170–Si71": 97, "O129–Si71–O170": 78}, "imaginary_wavenumber_per_cm": 977, "bonded_neighbours_Å": {"Si71": "O170 1.67, O129 1.94, N70 1.83, N58 1.86, N66 1.86", "N91": "H92 1.01, H171 1.02, H93 1.33, Si61 1.80", "H93": "O129 1.23, N91 1.33", "O129": "H93 1.23, Si113 1.67, Si71 1.94", "O170": "H172 0.96, Si71 1.67", "H171": "N91 1.02"}, "bader_charges_e": {"Si71": 3.21, "N91": -1.52, "H93": 0.57, "O129": -1.55, "O170": -1.45, "H171": 0.42}, "gap_eV": {"r²SCAN+rVV10": 4.02, "HSE06-D3(BJ)": 4.96}, "dipole_e_Å": -0.19}, {"state": "the path's end", "is": "a minimum", "energy_eV": 0.03, "lengths_Å": {"H93–O129": 0.98, "H171–N91": 1.01, "O170–Si71": 1.64, "O170–H171": 2.56, "O129–Si71": 3.48, "N91–H93": 1.93}, "bonded_neighbours_Å": {"Si71": "O170 1.64, N66 1.74, N58 1.79, N70 1.79", "N91": "H92 1.01, H171 1.01, Si61 1.72", "H93": "O129 0.98", "O129": "H93 0.98, Si113 1.63", "O170": "H172 0.98, Si71 1.64", "H171": "N91 1.01"}, "bader_charges_e": {"Si71": 3.21, "N91": -1.61, "H93": 0.62, "O129": -1.48, "O170": -1.49, "H171": 0.41}, "gap_eV": {"r²SCAN+rVV10": 4.08, "HSE06-D3(BJ)": 5.02}, "dipole_e_Å": -0.15}, {"state": "the surface after the step", "is": "a minimum", "lengths_Å": {"H171–N91": 1.02, "O170–Si71": 1.63, "O170–H171": 2.35}, "bonded_neighbours_Å": {"Si71": "O170 1.63, N66 1.75, N70 1.79, N58 1.80", "N91": "H92 1.01, H171 1.02, Si61 1.72", "O170": "H172 0.97, Si71 1.63", "H171": "N91 1.02"}, "bader_charges_e": {"Si71": 3.21, "N91": -1.56, "O170": -1.48, "H171": 0.4}, "gap_eV": {"r²SCAN+rVV10": 4.06, "HSE06-D3(BJ)": 5.0}, "band_edges_from_the_vacuum_eV": {"r²SCAN+rVV10": {"highest_filled": -5.54, "lowest_empty": -1.48}, "HSE06-D3(BJ)": {"highest_filled": -6.19, "lowest_empty": -1.2}}, "dipole_e_Å": -0.18}, {"state": "the leaving gas", "is": "a molecule of SiC₄H₁₂O₃", "lengths_Å": {"H93–O129": 0.96}, "bonded_neighbours_Å": {"H93": "O129 0.96", "O129": "H93 0.96, Si113 1.64"}, "bader_charges_e": {"H93": 0.6, "O129": -1.43}, "homo_lumo_gap_eV": {"r²SCAN+rVV10": 6.61, "HSE06-D3(BJ)": 7.06}}], "vibrations_at_its_top": {"method": "r²SCAN+rVV10, harmonic, with imaginary wavenumbers written as negative", "moving_atoms": "C4H18N3O5Si2", "zero_point_energy_less_the_reactants_eV": 0.13, "wavenumbers_per_cm": [3572, 3572, 3560, 3532, 3509, 3471, 3415, 3087, 3075, 3059, 3039, 3018, 3010, 3004, 3001, 2981, 2973, 2831, 1580, 1575, 1499, 1489, 1483, 1472, 1434, 1394, 1372, 1332, 1316, 1297, 1293, 1223, 1213, 1161, 1098, 1067, 1059, 1041, 1035, 1018, 1011, 998, 903, 897, 885, 883, 874, 854, 849, 829, 805, 803, 785, 762, 747, 743, 732, 721, 700, 684, 673, 647, 638, 612, 584, 570, 539, 479, 446, 431, 423, 416, 403, 389, 364, 351, 312, 297, 291, 267, 266, 259, 252, 238, 235, 212, 189, 164, 144, 121, 107, 89, 78, 51, 18, -126]}, "positions_Å": {"saddle 1": "N58 -0.28 1.43 12.16; Si61 -1.32 2.80 12.28; N66 2.13 2.67 12.68; N70 2.35 -0.03 13.34; Si71 1.11 1.31 13.32; N91 -1.57 3.02 13.99; H92 -2.27 3.72 14.22; H93 -1.85 2.17 14.46; Si113 0.36 0.20 16.08; C114 1.38 3.94 19.76; C115 0.26 3.18 19.06; C116 0.79 1.99 18.26; C117 -0.29 1.26 17.45; H118 2.09 4.35 19.04; H119 0.99 4.77 20.36; H120 1.93 3.28 20.44; H121 -0.27 3.86 18.37; H122 -0.49 2.84 19.78; H123 1.58 2.35 17.60; H124 1.27 1.29 18.95; H125 -0.90 0.64 18.11; H126 -0.98 1.99 17.01; O127 1.97 -0.10 16.30; H128 2.41 -0.20 15.44; O129 0.16 0.64 14.51; O130 -0.55 -1.19 16.11; H131 -0.28 -1.67 15.26; O170 0.95 2.74 15.25; H171 0.10 3.16 15.00; H172 1.60 3.41 15.54", "the surface after the step": "N58 -0.27 1.36 12.28; Si61 -1.32 2.78 12.28; N66 2.21 2.71 12.57; N70 2.32 0.00 13.34; Si71 1.24 1.42 13.25; N91 -1.71 3.31 13.87; H92 -2.25 2.67 14.45; O170 0.75 1.84 14.74; H171 -0.86 3.52 14.38; H172 1.34 2.40 15.27"}}], "rates": {"about": "Rates are by transition-state theory, from each named method's energies on r²SCAN+rVV10's structures, with a value for each temperature. The spread is the range of the methods' logarithms. rev-vdW-DF2 and optB88-vdW are close kin, so their agreement shows little. Gases are ideal, with their translation, rigid rotation, symmetry number and spin. Calculated vibrations are r²SCAN+rVV10's harmonic ones, of the whole molecule and of the surface's light atoms that it engages. A small imaginary one counts as real, and any under 50 cm⁻¹ is raised to that. Every site is taken to cover 0.2 nm², to match the calculated one, to ignore its neighbours and to trap each molecule that strikes it while it's empty. Desorption follows from that by detailed balance. “At once” marks a constant over kT/h, about 10¹³ s⁻¹, where this theory fails and no spread is given. A reaction's rate is how fast an unreacted site is converted for good, if that were its only reaction. A layer's group that leaves as a molecule counts as lost only once it's in the gas. The rate includes the wait for a molecule, so it can't exceed the collisions, and methods that all reach that limit may still differ on the barrier. Tunnelling, other conformers and a weakly bound molecule's free gliding are left out, so the spread isn't the whole error. These are single steps on an ideal face, and not rates of growth.", "celsius": [150, 250, 350, 450], "gas_pressure_Pa": 10, "log10_collisions_with_a_site_per_second": [4.8, 4.7, 4.7, 4.7], "the_whole_molecule": {"vibrations": "calculated", "entropy_of_adsorption_J_per_mol_K_at_250_C_and_1_bar": -153, "desorption": {"log10_prefactor_per_second_at_250_C": 16.5, "arrhenius_activation_energy_eV_at_250_C": {"r²SCAN+rVV10": 0.45, "rev-vdW-DF2": 0.4, "optB88-vdW": 0.46, "HSE06-D3(BJ)": 0.38, "ωB97M-V": 0.37}, "log10_rate_constant_per_second": {"r²SCAN+rVV10": [11.2, 12.2, 12.9, "at once"], "rev-vdW-DF2": [11.7, 12.7, "at once", "at once"], "optB88-vdW": [11.0, 12.1, 12.8, "at once"], "HSE06-D3(BJ)": [12.0, 12.8, "at once", "at once"], "ωB97M-V": [12.1, 12.9, "at once", "at once"], "spread": [1.1, 0.8, null, null]}}, "log10_share_of_sites_taken_if_it_did_not_react": {"r²SCAN+rVV10": [-6.4, -7.4, -8.2, -8.7], "rev-vdW-DF2": [-7.0, -7.9, -8.6, -9.0], "optB88-vdW": [-6.2, -7.3, -8.1, -8.6], "HSE06-D3(BJ)": [-7.2, -8.1, -8.7, -9.2], "ωB97M-V": [-7.3, -8.2, -8.8, -9.2], "spread": [1.1, 0.9, 0.7, 0.6]}}, "reactions": [{"equation": "C₄H₁₁O₃Si* + H₂O → Si(nBu)(OH)₃ + OH*", "vibrations": "calculated", "over_its_transition_state_from_the_bound_molecule": {"log10_prefactor_per_second_at_250_C": 11.8, "arrhenius_activation_energy_eV_at_250_C": {"r²SCAN+rVV10": 1.71, "rev-vdW-DF2": 1.69, "optB88-vdW": 1.72, "HSE06-D3(BJ)": 1.84, "ωB97M-V": 1.7}, "log10_rate_constant_per_second": {"r²SCAN+rVV10": [-8.7, -4.7, -2.1, -0.2], "rev-vdW-DF2": [-8.4, -4.5, -1.9, 0.0], "optB88-vdW": [-8.7, -4.8, -2.1, -0.2], "HSE06-D3(BJ)": [-10.1, -5.9, -3.1, -1.0], "ωB97M-V": [-8.5, -4.7, -2.0, -0.1], "spread": [1.7, 1.4, 1.2, 1.0]}}, "log10_reverse_rate_constant_per_second": {"r²SCAN+rVV10": [-2.2, 0.3, 2.1, 3.4], "rev-vdW-DF2": [-0.9, 1.4, 3.0, 4.1], "optB88-vdW": [-1.5, 1.0, 2.6, 3.8], "HSE06-D3(BJ)": [-2.5, 0.1, 1.9, 3.2], "ωB97M-V": [-2.9, -0.2, 1.6, 2.9], "spread": [2.0, 1.6, 1.4, 1.2]}, "desorption_of_its_by_product": {"log10_prefactor_per_second_at_250_C": 20.0, "arrhenius_activation_energy_eV_at_250_C": {"r²SCAN+rVV10": 1.17, "rev-vdW-DF2": 0.98, "optB88-vdW": 1.33, "HSE06-D3(BJ)": 1.13, "ωB97M-V": 1.2}, "log10_rate_constant_per_second": {"r²SCAN+rVV10": [6.1, 8.7, 10.5, 11.8], "rev-vdW-DF2": [8.3, 10.6, 12.1, 13.1], "optB88-vdW": [4.1, 7.1, 9.2, 10.6], "HSE06-D3(BJ)": [6.5, 9.1, 10.8, 12.0], "ωB97M-V": [5.6, 8.4, 10.2, 11.5], "spread": [4.2, 3.5, 2.9, 2.5]}}, "log10_chance_that_a_colliding_molecule_reacts_before_it_leaves": {"r²SCAN+rVV10": [-19.8, -16.9, -15.0, -13.5], "rev-vdW-DF2": [-20.2, -17.2, -15.2, -13.7], "optB88-vdW": [-19.7, -16.9, -14.9, -13.5], "HSE06-D3(BJ)": [-22.1, -18.8, -16.5, -14.9], "ωB97M-V": [-20.6, -17.6, -15.5, -14.0], "spread": [2.4, 1.9, 1.6, 1.4]}, "log10_rate_per_site_per_second": {"r²SCAN+rVV10": [-15.0, -12.2, -10.3, -8.9], "rev-vdW-DF2": [-15.4, -12.5, -10.5, -9.1], "optB88-vdW": [-14.9, -12.1, -10.2, -8.8], "HSE06-D3(BJ)": [-17.3, -14.0, -11.8, -10.2], "ωB97M-V": [-15.8, -12.9, -10.8, -9.3], "spread": [2.4, 1.9, 1.6, 1.4]}}]}, "run_times": ["r²SCAN+rVV10 relaxation, with the learned potential PET-MAD choosing the steps, 5 runs (152 to 172 atoms): 36 to 202 s each on 16 vCPUs (AMD EPYC, Intel Xeon).", "r²SCAN+rVV10 single point, with a search for lower electronic states, 10 runs (152 to 172 atoms): 69 to 236 s each on 16 vCPUs (Intel Xeon).", "r²SCAN+rVV10 relaxation of a molecule in the DFT code, with the learned potential PET-MAD choosing the steps, 2 runs (3 to 20 atoms): 14 to 46 s each on 8 vCPUs (AMD EPYC).", "r²SCAN+rVV10 single point of a molecule in the DFT code, with a search for lower electronic states, 2 runs (3 to 20 atoms): 15 to 47 s each on 8 vCPUs (AMD EPYC).", "search for the step's paths with the learned potential PET-MAD and D3(BJ) (172 atoms): 5,908 s on 32 vCPUs (AMD EPYC).", "r²SCAN+rVV10 search for saddles and their ends in the DFT code, with the learned potential PET-MAD choosing the steps (172 atoms): 1,871 s on 16 vCPUs (Intel Xeon).", "anneals by molecular dynamics, and relaxations with a learned potential, and not DFT (152 atoms): 61 s on one shared H100.", "rev-vdW-DF2 single point of a molecule in the DFT code, with a search for lower electronic states, 2 runs (3 to 20 atoms): 9 to 34 s each on 8 vCPUs (AMD EPYC).", "optB88-vdW single point of a molecule in the DFT code, with a search for lower electronic states, 2 runs (3 to 20 atoms): 16 to 35 s each on 8 vCPUs (AMD EPYC).", "HSE06-D3(BJ) single point of a molecule in the DFT code, with a search for lower electronic states (3 atoms): 10 s on 8 vCPUs (AMD EPYC).", "ωB97M-V single point of a molecule in the DFT code, with a search for lower electronic states (3 atoms): 44 s on 8 vCPUs (AMD EPYC).", "HSE06-D3(BJ) single point of a molecule in the DFT code, with a search for lower electronic states (20 atoms): 26 s on 16 vCPUs (AMD EPYC).", "ωB97M-V single point of a molecule in the DFT code, with a search for lower electronic states (20 atoms): 57 s on 16 vCPUs (AMD EPYC).", "rev-vdW-DF2 single point, with a search for lower electronic states (169 atoms): 71 s on 16 vCPUs (Intel Xeon).", "optB88-vdW single point, with a search for lower electronic states (169 atoms): 42 s on 16 vCPUs (AMD EPYC).", "HSE06-D3(BJ) single point, with a search for lower electronic states (169 atoms): 279 s on 16 vCPUs (Intel Xeon).", "ωB97M-V single point, with a search for lower electronic states (169 atoms): 808 s on 16 vCPUs (Intel Xeon).", "rev-vdW-DF2 single points on 5 structures in the DFT code, with a search for lower electronic states (172 atoms): 1,381 s on 16 vCPUs (Intel Xeon).", "optB88-vdW single points on 5 structures in the DFT code, with a search for lower electronic states (172 atoms): 441 s on 16 vCPUs (Intel Xeon).", "HSE06-D3(BJ) single points on 5 structures in the DFT code, with a search for lower electronic states (172 atoms): 4,314 s on 16 vCPUs (Intel Xeon).", "ωB97M-V single points on 5 structures in the DFT code, with a search for lower electronic states (172 atoms): 6,710 s on 16 vCPUs (Intel Xeon).", "r²SCAN+rVV10 force constants by finite differences in the DFT code, 16 runs (152 to 172 atoms): 429 to 2,243 s each on 16 vCPUs (AMD EPYC, Intel Xeon).", "r²SCAN+rVV10 force constants by finite differences in the DFT code, 2 runs (3 to 20 atoms): 57 to 765 s each on 8 vCPUs (AMD EPYC)."]}